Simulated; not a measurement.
{"formula": "ScTaCo2Bi2", "space_group": "Pmn2_1", "property": "band gap", "method": {"name": "HSE06, without phonons or spin–orbit coupling, but for the values that name the coupling", "program": "dft", "known_error": "In our tests on eight compounds of Cr, Fe, Co or Ni without moments, HSE06's gap was always wider than the measured one, by 0.5 to 2.3 eV, about as much as it lay above plain r²SCAN's."}, "notes": ["The change that spin–orbit coupling makes to the gap is from HSE06 made self-consistent with it.", "Coordinates of k are in the reciprocal axes of the conventional cell.", "The remaining notes are on the crystal's structure and ground state.", "r²SCAN puts the magnetic metals Cr, Fe and Co too low in energy beside many of their compounds, so one that has been made can seem unstable, most of all where that element is among its competing phases."], "structure": {"cell": {"a": 4.31, "b": 8.635, "c": 6.106}, "sites": [["Sc", "2a", 0, 0.1238, 0], ["Ta", "2a", 0, 0.6238, 0.0264], ["Co", "2a", 0, 0.3881, 0.2828], ["Co", "2a", 0, 0.8576, 0.2454], ["Bi", "2a", 0, 0.1224, 0.5001], ["Bi", "2a", 0, 0.6295, 0.5294]], "relaxed_in": "r²SCAN", "starting_structure": "a calculated one from the Open Quantum Materials Database"}, "values": {"band_gap_eV": 1.06, "gap_type": "indirect, but nearly direct", "valence_top_at": "Γ", "conduction_bottom_at": "zone-boundary point k = (0.5, 0, 0)", "least_direct_gap_eV": 1.08, "least_direct_gap_at": "Γ", "band_gap_with_spin_orbit_eV": 1.01, "gap_type_with_spin_orbit": "indirect", "least_direct_gap_with_spin_orbit_eV": 1.06}, "ground_state": {"method": "r²SCAN", "program": "dft", "energy_above_hull_meV_per_atom": 130, "band_gap_eV": 0.89, "band_gap_with_spin_orbit_eV": 0.86, "magnetic_order": "none"}, "notes_on_the_results": {"notes": ["The coupling changes the ground state's gap by at most a third, and on average narrows its direct gaps by under a third of the least one, so the bands are taken not to be inverted by it."]}, "run_times": {"this_property": ["HSE06 single point with band energies, 3 runs (12 atoms): from 26 s (32 k-points, bands at 3 k-points) to 57 s (108 k-points, bands at 8 k-points) on 16 vCPUs (AMD EPYC), summing to 1.9 min.", "HSE06+SOC single point with band energies (12 atoms, 45 k-points, bands at 3 k-points): 2.5 min on 32 vCPUs (AMD EPYC).", "Together these used 1.9 vCPU-hours."]}}